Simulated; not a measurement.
{"title": "A matched pair for the selective deposition of TiO₂: TiCl₄, with no inhibitor, on oxidised Ru and on TiO₂", "precursor": "TiCl₄ [titanium tetrachloride]", "series": ["Selective deposition: TiCl₄ [titanium tetrachloride], with no inhibitor, on two surfaces. The first is each member in turn, and the second is amorphous TiO₂ with 4.1 OH per nm²"], "method": "Plane-wave PAW DFT, on periodic slabs. Learned potentials quenched any glass and proposed the poses and paths, and r²SCAN+rVV10 refined the lowest, so it gives the structures, bond lengths and charges. The other functionals' energies are single points on those structures, with hybrids only where the slab has a gap. A lower pose or path may exist, and only a few sorts of first reaction were searched.", "known_errors": "Such calculations failed our test of whether they predict a measured selectivity. A kinetic rule, which we fixed beforehand, turned their energies into a call of growth on one surface, on the other, or with no selectivity. It was right for 22 of 50 published cases (44%), where always saying “no selectivity” is right for 25. Of the 25 selective cases it got 6 and had 3 backwards, and it called 9 of the other 25 selective. Where all the functionals agreed it was right for 19 of 38. On 24 further cases it got 11, as does that same guess. This tests the slabs, the energies and that rule together, and says nothing of any one energy's accuracy. The simpler comparisons of rates that are given here weren't tested themselves, and neither they nor the methods' agreement should be read as a forecast of whether or where a film grows. Each surface is one small, ideal patch, which is taken to stay as it is. A rate is that of the most reactive site that was found, however scarce, so a face with few such sites can seem as reactive as one with many. Steps, grain boundaries, dirt, later reactions, the precursor's decomposition in the gas and the growth of nuclei are left out, so a ratio of first steps' rates isn't a film's selectivity. This method's transition states missed our check against measurements: r²SCAN+rVV10 put 18 of 19, mostly of small molecules on silicon and metals, lower against the gas than experiments do, and was off by 0.38 eV on average (76% of their mean size, or 3.7 decades in a rate at 250 °C), and rev-vdW-DF2 by 0.30 eV (59%). A second check judged r²SCAN+rVV10's mean errors by pass marks that we fixed beforehand. Its measurements are mostly of small molecules, and its desorptions mostly of weakly bound ones, near 200 K. The 55 free-energy barriers to desorption from metals were 22% off, mostly too high, which passes, but is no better than guessing one value for all (rev-vdW-DF2 was 30% off, mostly too low, and misses). Without Au and Ag r²SCAN+rVV10's error is 32%, which would miss. The 31 on bare oxides and graphite were 18% off, which passes (rev-vdW-DF2 was 29% off, and misses). The 20 prefactors of desorption were 1.5 decades off, mostly too high, which only just passes, but is no better than guessing one value for all. The 16 free-energy barriers to a first reaction on metals were 26% off, mostly too low, which misses (rev-vdW-DF2 was 26% off, mostly too low, and misses). The 14 free-energy barriers to a layer's decomposition on metals were 51% off, mostly too high, which misses, and is no better than guessing one value for all (rev-vdW-DF2 was 50% off, and misses). The worst was four times too high, in a perfect layer that left its fragments no free site, and 3 more layers gave no value. The 10 chances that a precursor reacts at a collision were 4.2 decades off, too high in 8, which misses, and is no better than guessing one value for all (rev-vdW-DF2 was 4.0 decades off, too high in 8, and misses). About half of those references are our estimates from the dose that saturates a face, whereas the calculation is for its best site. The 12 chances that H₂ or CH₄ reacts at a collision with a metal were 1.6 decades off, too high in 12, which passes (rev-vdW-DF2 was 1.0 decades off, too high in 10, and passes). The 43 full layers' densities were 27% off, which misses. On metals the outcome was right for 42 of 43 molecules that react on heating, and 18 of 27 that leave whole, which misses. Another 5 of its slowest cases hadn't ended. No rate was checked for a precursor of Mo, Ru or Hf, on a native oxide, or for any precursor on a layer.", "definitions": "Energies are electronic ones, in eV, with no zero-point term. A binding energy, a top and a reaction energy count from the surface and the molecule apart, and are negative where they lie lower. A reaction's top is its highest saddle, or what stands in for one, and its products may lie higher still. Its barrier is that top above the whole molecule's bound state, as it's given. No barrier was searched between that state and the gas or a path's start, so the desorption barrier is taken as the binding's size. A reaction's values are those of the site where its path was followed, and its product may lie lower at another. A table of the fastest reaction's rates takes each method's own fastest at each temperature. A star marks what is bound to the surface, and ·H a molecule or ligand that has taken up a hydrogen.", "rates": {"about": "Rates are by transition-state theory, from each named method's energies on r²SCAN+rVV10's structures, with a value for each temperature. The spread is the range of the methods' logarithms. rev-vdW-DF2 and optB88-vdW are close kin, so their agreement shows little. Gases are ideal, with their translation, rigid rotation, symmetry number and spin. Calculated vibrations are r²SCAN+rVV10's harmonic ones, of the whole molecule and of the surface's light atoms that it engages. A small imaginary one counts as real, and any under 50 cm⁻¹ is raised to that. Estimated vibrations come from a rule of ours, which turns a gas's rigid motions into soft vibrations and is fitted to calculated ones, so their prefactors are only typical ones. On 919 calculated states, most of them outside that fit, it misses the free energy's thermal part by 12% on average (about 13-fold in a rate at 280 °C), and by far more with bulky ligands, so it's shifted to match a like calculated state where there is one. Every site is taken to cover 0.2 nm², to match the calculated one, to ignore its neighbours and to trap each molecule that strikes it while it's empty. Desorption follows from that by detailed balance. “At once” marks a constant over kT/h, about 10¹³ s⁻¹, where this theory fails and no spread is given. A reaction's rate is how fast an unreacted site is converted for good, if that were its only reaction. A product can fall back until its by-product leaves, or until a further step uses it up, which is assumed to take a second. Only the time that a site spends unreacted is counted, so a rate can exceed that step's. The rate includes the wait for a molecule, so it can't exceed the collisions, and methods that all reach that limit may still differ on the barrier. Tunnelling, other conformers and a weakly bound molecule's free gliding are left out, so the spread isn't the whole error. These are single steps on an ideal face, and not rates of growth.", "celsius": [150, 250, 350], "pressures_Pa": {"precursor": 10}}, "surfaces": {"oxidised Ru": {"is": "a disordered RuO₂ layer on Ru(0001), with 3.8 OH per nm² (a model of ruthenium's native oxide)", "note": "This is one patch of 1.6 nm², whose sites differ from each other and from other patches', and it has many forms of much the same energy. Its thickness and oxygen content were set, and not calculated. In r²SCAN+rVV10 some of its Ru have weak moments, which weren't checked against a measurement.", "its_form_here": "These are the values of another form of the surface, 0.06 eV below the prepared one in r²SCAN+rVV10, to which it relaxed once a molecule was taken off.", "work_function_eV": {"r²SCAN+rVV10": 5.43}}, "TiO₂": {"is": "amorphous TiO₂ with 4.1 OH per nm²", "note": "This is one patch of 1.5 nm² of one glass, whose sites differ from each other and from other patches'. It has a hollow about 5 Å deep. In r²SCAN+rVV10 its three water molecules gain 1.35, 1.05 and 0.44 eV in turn, so the last is too weakly bound to stay even in moist air, and the second would probably desorb in a hot, dry reactor.", "slab's_band_edges_from_the_vacuum_eV": {"r²SCAN+rVV10": {"highest_filled": -7.82, "lowest_empty": -4.6}, "HSE06-D3(BJ)": {"highest_filled": -8.55, "lowest_empty": -4.15}}}}, "precursor_on_the_clean_surfaces": {"oxidised Ru": {"cell": "1.57 nm², 132 atoms before the gas, 1×1 k-points and 540 eV", "whole_molecule": {"held_by": "1 bond between its Ti and the face's O, 1 bond between its Cl and the face's Ru and 2 hydrogen bonds between its Cl and the face's H", "shortest_distances_Å": {"its Ti to the face's O": 1.8, "its Cl to the face's Ru": 2.44, "its Cl to the face's H": 2.07}, "its_most_stretched_bond": "Ti–Cl, by 18%", "bader_charge_of_the_bound_molecule_e": -0.09, "binding_energy_eV": {"r²SCAN+rVV10": -2.2, "rev-vdW-DF2": -2.01, "optB88-vdW": -2.15, "spread": "0.19 eV (9%)"}, "vibrations": "calculated", "desorption": {"log10_prefactor_per_second_at_250_C": 17.2, "log10_rate_constant_per_second": {"r²SCAN+rVV10": [-8.0, -3.1, 0.1], "rev-vdW-DF2": [-5.6, -1.2, 1.7], "optB88-vdW": [-7.4, -2.7, 0.5], "spread": [2.4, 1.9, 1.6]}}}, "fastest_reaction_by_r²SCAN+rVV10_at_250_C": {"equation": "O–H* + TiCl₄ → O–TiCl₃* + HCl", "sort": "exchange of its Cl with the face's O–H", "lengths_at_its_top_Å": {"O–H, parting": 1.62, "H–Cl, forming": 1.35, "Ti–O, forming": 1.81}, "barrier_eV": {"r²SCAN+rVV10": 1.12, "rev-vdW-DF2": 1.34, "optB88-vdW": 1.3, "spread": "0.22 eV (20%)"}, "top_eV": {"r²SCAN+rVV10": -1.09, "rev-vdW-DF2": -0.66, "optB88-vdW": -0.86, "spread": "0.43 eV (39%)"}, "reaction_energy_with_the_by_product_in_the_gas_eV": {"r²SCAN+rVV10": -0.79, "rev-vdW-DF2": -0.36, "optB88-vdW": -0.51, "spread": "0.43 eV (54%)"}, "desorption_barrier_of_the_by_product_eV": {"r²SCAN+rVV10": 0.31, "rev-vdW-DF2": 0.32, "optB88-vdW": 0.38, "spread": "0.07 eV (23%)"}, "vibrations": "calculated", "log10_prefactor_per_second_at_250_C": 12.4}, "log10_rate_of_the_fastest_reaction_per_site_per_second": {"r²SCAN+rVV10": [-0.1, 2.4, 3.8], "rev-vdW-DF2": [-2.9, 0.2, 2.3], "optB88-vdW": [-2.8, 0.5, 2.5], "spread": [2.8, 2.2, 1.5]}, "other_reactions": [{"equation": "TiCl₄ → TiCl₃* + Cl*", "doubts": ["Some of these results are doubtful; see the notes after them."], "r²SCAN+rVV10": {"top_eV": -1.16}, "notes_on_the_results": {"doubts": ["At 250 °C its product mostly falls back.", "A path with a saddle 0.13 eV lower was passed over, for its poorer product or its other stages.", "Its reaction energy is that of a lower form of the product, to which no way was calculated."]}}]}, "TiO₂": {"cell": "1.46 nm², 117 atoms before the gas, 1×1 k-points and 540 eV", "doubts": ["Some of these results are doubtful; see the notes after them."], "whole_molecule": {"held_by": "2 bonds between its Ti and the face's O and 1 bond between its Cl and the face's Ti", "shortest_distances_Å": {"its Ti to the face's O": 2.02, "its Cl to the face's Ti": 2.48}, "its_most_stretched_bond": "Ti–Cl, by 22%", "bader_charge_of_the_bound_molecule_e": -0.09, "binding_energy_eV": {"r²SCAN+rVV10": -1.56, "rev-vdW-DF2": -1.23, "optB88-vdW": -1.43, "HSE06-D3(BJ)": -1.8, "ωB97M-V": -1.59, "spread": "0.57 eV (37%)"}, "vibrations": "calculated", "desorption": {"log10_prefactor_per_second_at_250_C": 17.6, "log10_rate_constant_per_second": {"r²SCAN+rVV10": [0.4, 3.7, 6.0], "rev-vdW-DF2": [4.4, 7.0, 8.7], "optB88-vdW": [2.0, 5.0, 7.0], "HSE06-D3(BJ)": [-2.4, 1.4, 4.0], "ωB97M-V": [0.1, 3.5, 5.7], "spread": [6.8, 5.6, 4.7]}}}, "fastest_reaction_by_r²SCAN+rVV10_at_250_C": {"equation": "O–H* + TiCl₄ → O–TiCl₃* + HCl", "doubts": ["Some of these results are doubtful; see the notes after them."], "sort": "exchange of its Cl with the face's O–H", "lengths_at_its_top_Å": {"O–H, parting": 1.33, "H–Cl, forming": 1.46, "Ti–O, forming": 1.98}, "barrier_eV": {"r²SCAN+rVV10": 0.48, "rev-vdW-DF2": 0.42, "optB88-vdW": 0.43, "HSE06-D3(BJ)": 0.5, "ωB97M-V": 0.6, "spread": "0.18 eV (38%)"}, "top_eV": {"r²SCAN+rVV10": -1.08, "rev-vdW-DF2": -0.8, "optB88-vdW": -1.0, "HSE06-D3(BJ)": -1.3, "ωB97M-V": -0.98, "spread": "0.50 eV (46%)"}, "reaction_energy_with_the_by_product_in_the_gas_eV": {"r²SCAN+rVV10": -0.79, "rev-vdW-DF2": -0.64, "optB88-vdW": -0.76, "HSE06-D3(BJ)": -1.06, "ωB97M-V": -0.86, "spread": "0.42 eV (53%)"}, "desorption_barrier_of_the_by_product_eV": {"r²SCAN+rVV10": 0.48, "rev-vdW-DF2": 0.38, "optB88-vdW": 0.49, "HSE06-D3(BJ)": 0.46, "ωB97M-V": 0.47, "spread": "0.11 eV (23%)"}, "vibrations": "calculated", "log10_prefactor_per_second_at_250_C": 13.1, "notes_on_the_results": {"doubts": ["One of its bonds parts where no saddle was located, so its saddle is that of another stage."]}}, "log10_rate_of_the_fastest_reaction_per_site_per_second": {"r²SCAN+rVV10": [4.3, 4.2, 4.2], "rev-vdW-DF2": [4.3, 4.2, 4.2], "optB88-vdW": [4.3, 4.2, 4.2], "HSE06-D3(BJ)": [4.3, 4.2, 4.2], "ωB97M-V": [4.3, 4.2, 4.2], "spread": [0.0, 0.0, 0.0]}, "other_reactions": [{"equation": "TiCl₄ → TiCl₃* + Cl*", "r²SCAN+rVV10": {"top_eV": -1.08}, "notes_on_the_results": {"doubts": ["At 250 °C its product mostly falls back."]}}], "notes_on_the_results": {"doubts": ["The bound molecule has a bond far longer than in the gas (Ti–Cl, by 22%), so it's only loosely called whole."]}}}, "comparison": {"about": "These are calculated steps on ideal slabs, and no forecast of whether or where a film grows, even where the methods agree. A rule that we built on such steps called 22 of 50 published cases of selective deposition rightly (44%), where always saying “no selectivity” gets 25. What follows comes from the same states as the rates above. The precursor's uptake is how often an empty site gains it for at least a second. Where the bound molecule stays that long, every collision is assumed to count, less any that a calculated saddle before that state turns back. Otherwise it's the collisions times the chance of its likeliest reaction that leaves its central atom there. It has a range where a product can fall back or carry that atom off, or where the whole molecule, if it ignored its neighbours, would fill most sites but leaves within a second, as the further step that uses that state up takes a second or no time. Where r²SCAN+rVV10 has a by-product leave within that second, its calculated exit is the further step, and gives no range.", "log10_of_the_precursor's_uptake_on_oxidised Ru_over_that_on_TiO₂": {"r²SCAN+rVV10": [0.0, 0.0, 0.0], "rev-vdW-DF2": [0.0, 0.0, -0.1], "optB88-vdW": [0.0, 0.0, 0.0], "spread": [0.0, 0.0, 0.1]}, "at_250_C": "By r²SCAN+rVV10, on oxidised Ru the precursor binds by 2.2 eV and stays, and is assumed to be taken up at every collision, which is an upper limit, as any barrier on its way in is left out. On TiO₂ the precursor is taken up by reacting (O–H* + TiCl₄ → O–TiCl₃* + HCl), at about 10^4 s⁻¹. On TiO₂ part of that reaction's way has no calculated top, so the rate may be too high. Its calculated uptake is within tenfold on the two by all 3 methods. It's over 1 s⁻¹ on both by all 3 methods."}, "run_times": {"about": "Measured hours of all the calculations that this pair draws on, most of which other records share. A card is a GPU.", "programs": ["dft", "dft", "PET-MAD-S 1.6.0", "PET-OMat-S 1.0.0", "dft-python", "simple-dftd3 1.7"], "r²SCAN+rVV10": {"core_hours": 1100.84, "card_hours": 1.83}, "rev-vdW-DF2": {"core_hours": 47.88}, "optB88-vdW": {"core_hours": 51.86}, "HSE06-D3(BJ)": {"core_hours": 13.19, "card_hours": 0.03}, "ωB97M-V": {"core_hours": 105.68, "card_hours": 0.06}, "searches, and other runs": {"core_hours": 309.27, "card_hours": 0.06}}}